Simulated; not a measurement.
{"formula": "Sr(OH)2", "space_group": "Pnma", "property": "relaxed structure and ground state", "method": {"name": "SCAN", "program": "VASP 6.6.1", "in_general": "The crystal is relaxed with density functional theory in VASP, a plane-wave PAW code, using SCAN, a meta-GGA functional, with spin. DFT starts from a learned potential's guess (PET-MAD or PET-OMat) where that lies near the starting structure, and from the starting structure too where the guess goes far. A few collinear magnetic orders are tried wherever a moment survives, and the relaxation keeps the starting symmetry unless such an order lowers it. All this is at 0 K, for perfectly ordered crystals, without zero-point energy, spin–orbit coupling, a Hubbard U or long-range dispersion forces. VASP gives the energies, forces and stresses, and our own optimiser moves the atoms and the cell, with the stress corrected for the finite cutoff."}, "structure": {"cell": {"a": 9.78, "b": 3.9, "c": 6.001}, "sites": [["Sr", "4c", 0.1602, 0.25, 0.1], ["O", "4c", 0.3741, 0.25, 0.8682], ["O", "4c", 0.3949, 0.25, 0.3438], ["H", "4c", 0.4099, 0.25, 0.1837], ["H", "4c", 0.4726, 0.25, 0.8668]], "relaxed_in": "SCAN", "starting_structure": "a calculated one from the Materials Project", "before_relaxation": {"space_group": "Pnma", "cell": {"a": 9.838, "b": 3.913, "c": 6.011}, "sites": [["Sr", "4c", 0.1595, 0.25, 0.1024], ["O", "4c", 0.3752, 0.25, 0.8731], ["O", "4c", 0.3937, 0.25, 0.3457], ["H", "4c", 0.4079, 0.25, 0.1849], ["H", "4c", 0.4735, 0.25, 0.8713]]}}, "values": {"volume_Å3_per_atom": 11.45, "density_g_per_cm3": 3.53, "formation_energy_eV_per_atom": -1.983, "band_gap_eV": 4.66, "least_direct_gap_eV": 4.84, "magnetic_order": "none"}, "notes_on_the_results": {"notes": ["Relaxed Sr(OH)₂: space group Pnma, 20 atoms in the primitive cell, 11.45 Å³ per atom, 3.53 g/cm³", "Neighbours: Sr has 7 O at 2.51 to 2.72 Å. O1 has 1 H at 0.96 Å and 3 Sr (1 at 2.51 and 2 at 2.55 Å). O2 has 1 H at 0.97 Å and 4 Sr (2 at 2.54, 1 at 2.62 and 1 at 2.72 Å). H1 has 1 O at 0.97 Å, and faces 1 O at 1.93 Å (O–H···O 161°). H2 has 1 O at 0.96 Å, and faces 2 O at 2.66 Å (O–H···O 119°). The shortest Sr–Sr distance is 3.88 Å.", "Formation energy: −1.983 eV per atom, from fcc Sr (space group Fm-3m, ferromagnetic in SCAN, unlike the real metal), O₂ molecules and H₂ molecules.", "Magnetism: no moments survive from a start with parallel spins.", "Band gap (SCAN): 4.66 eV, indirect, from the zone-boundary point k = (0, 0, 0.5) to Γ. The least direct gap is 4.84 eV, at Γ. Here k is in the reciprocal axes of the conventional cell."]}, "run_times": {"this_calculation": ["VASP, SCAN single point, 2 runs (20 atoms): 4.4 min (24 k-points, spin-polarised, light settings) and 5.5 min (108 k-points) on 4 vCPUs (Intel Xeon).", "The learned potential PET-OMat, finite-difference Hessian to precondition DFT's relaxation (20 atoms): 9 s on 4 vCPUs (Intel Xeon).", "VASP, SCAN relaxation (20 atoms, 24 k-points, 8 steps): 15 min on 4 vCPUs (Intel Xeon).", "VASP, SCAN single point with band energies (20 atoms, 40 k-points, bands at 101 k-points): 16 min on 4 vCPUs (Intel Xeon).", "Together these used 2.8 vCPU-hours."]}}